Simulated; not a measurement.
{"formula": "Al3O3(PO4)", "space_group": "R3m", "property": "lattice thermal conductivity", "of": {"temperature_K": 300}, "method": {"name": "the phonons' Boltzmann equation with three-phonon, four-phonon and isotope scattering, and wave-like tunnelling between branches, on forces from r²SCAN", "program": "The DFT code, phono3py 4.13 and FourPhonon 1.3, with our own scripts for the force constants", "known_error": "In our test of r²SCAN near 300 K on 44 crystals that are bonded in three dimensions, it lay typically 13% above single crystals' measured values and 50% above polycrystals', and one in ten was off by a factor of 2."}, "notes": ["The conductivity is a mean over directions, for the perfect lattice as it is at 0 K, whether or not that survives to this temperature.", "The force constants were fitted to the forces in 128 randomly displaced supercells, with Born charges found by perturbation theory with r²SCAN.", "The strongest bonds set the cubic forces' share, which says little of a loosely held atom.", "The carriers' medians are weighted by the heat that each mode carries, and that of the free path needn't be the product of the other two. These medians follow whichever modes still carry the heat, so more scattering can raise them.", "Branches are counted from the lowest at each wavevector.", "The phonons' mesh has 1,029 wavevectors, and a listed mode's share of the heat is that of all its equivalent wavevectors together. The modes nearest Γ also stand for the longer waves that the mesh misses, so their shares, and those of the lowest frequencies, depend on the mesh. The four-phonon rates are sampled at random, so the lifetime and share of a mode that is scattered mostly that way can be far off.", "Tunnelling between branches is in the conductivity, and is left out of the shares of the heat and of the medians.", "The crystal is taken as perfectly ordered, and any mixing of its elements on one kind of site, as in a solid solution, would usually lower the conductivity, and greatly if their masses differ widely.", "An element's sites are numbered in the order in which the structure lists them.", "Wavevectors q are in the reciprocal axes of the conventional cell.", "The remaining notes are on the crystal's structure and ground state.", "The gap in r²SCAN is typically 20 to 30% too narrow, by our tests."], "values": {"conductivity_W_per_m_K": 13, "conductivity_by_axis_W_per_m_K": {"a": 13, "b": 13, "c": 14}, "isotopically_pure_conductivity_W_per_m_K": 13, "conductivity_in_100_nm_grains_W_per_m_K": 8.3, "frequency_below_which_heat_is_carried_in_100_nm_grains_cm-1": {"50%": 133, "90%": 375}, "percent_of_heat_by_the_lowest_three_branches_in_100_nm_grains": 61, "lattice_thermal_diffusivity_mm2_per_s": 5.1, "isochoric_heat_capacity_MJ_per_m3_K": 2.54, "heat_carriers": {"median_free_path_nm": 49, "median_speed_km_per_s": 4.6, "median_lifetime_ps": 8.8, "percent_of_heat_capacity_that_carries_half_the_heat": 0.91}, "frequency_below_which_heat_is_carried_cm-1": {"50%": 103, "90%": 296}, "percent_of_heat_by_frequency_cm-1": {"0 to 50": 12, "50 to 100": 37, "100 to 150": 26, "150 to 200": 7, "200 to 250": 4, "250 to 300": 4, "300 to 350": 2, "350 to 400": 2, "400 to 450": 1, "over 450": 4}, "percent_of_heat_by_branch": {"1": 24, "2": 38, "3": 13, "4": 6, "5": 2, "6": 4, "7 to 33": 14}, "modes_that_carry_the_most_heat": [{"branch": 2, "at": "q = (1/7, 0, 1/7)", "equivalent_wavevectors": 6, "frequency_cm-1": 56, "speed_km_per_s": 5.4, "lifetime_ps": 77, "percent_of_heat": 6.1}, {"branch": 2, "at": "q = (0, 1/7, 1/7)", "equivalent_wavevectors": 6, "frequency_cm-1": 57, "speed_km_per_s": 5.6, "lifetime_ps": 59, "percent_of_heat": 5.0}, {"branch": 1, "at": "q = (1/7, 0, 0)", "equivalent_wavevectors": 6, "frequency_cm-1": 36, "speed_km_per_s": 4.6, "lifetime_ps": 59, "percent_of_heat": 3.8}, {"branch": 2, "at": "q = (1/7, 0, 0)", "equivalent_wavevectors": 6, "frequency_cm-1": 38, "speed_km_per_s": 5.4, "lifetime_ps": 42, "percent_of_heat": 3.7}, {"branch": 3, "at": "q = (0, 0, 1/7)", "equivalent_wavevectors": 2, "frequency_cm-1": 75, "speed_km_per_s": 10, "lifetime_ps": 22, "percent_of_heat": 2.5}, {"branch": 2, "at": "q = (1/7, 1/7, 1/7)", "equivalent_wavevectors": 12, "frequency_cm-1": 77, "speed_km_per_s": 5.2, "lifetime_ps": 21, "percent_of_heat": 2.4}, {"branch": 3, "at": "q = (1/7, 0, 0)", "equivalent_wavevectors": 6, "frequency_cm-1": 69, "speed_km_per_s": 9.5, "lifetime_ps": 8.8, "percent_of_heat": 2.4}, {"branch": 1, "at": "q = (1/7, 1/7, 1/7)", "equivalent_wavevectors": 12, "frequency_cm-1": 75, "speed_km_per_s": 5.0, "lifetime_ps": 19, "percent_of_heat": 2.1}], "heat_capacity_weighted_anharmonic_linewidth_percent_of_frequency": 1.3, "cubic_forces_at_classical_thermal_displacements_percent_of_harmonic": 12, "four_phonon_percent_of_heat_carrying_phonons_scattering": 15, "tunnelling_percent_of_conductivity": 3}, "structure": {"cell": {"a": 7.701, "c": 6.509}, "sites": [["Al", "9b", 0.1272, 0.8728, 0], ["P", "3a", 0, 0, 0.5832], ["O", "3a", 0, 0, 0.8266], ["O", "9b", 0.2063, 0.7937, 0.7723], ["O", "9b", 0.2245, 0.7755, 0.188]], "relaxed_in": "r²SCAN", "starting_structure": "a calculated one, made by putting other elements into a structure from the Materials Project or the Crystallography Open Database and relaxing it with the learned potential PET-OMat"}, "ground_state": {"method": "r²SCAN", "program": "dft", "energy_above_hull_meV_per_atom": 18, "magnetic_order": "none"}, "notes_on_the_results": {"notes": ["The conductivity would be 28% higher without four-phonon scattering, and 1% lower in the relaxation-time approximation.", "Our own correction for the longest sound waves, which phono3py's mesh samples poorly, gives 12% of the conductivity.", "The grains' walls are taken to scatter every phonon. The conductivity in grains includes 0.44 W/(m K) of tunnelling, which was calculated again with the walls' scattering added to the modes' widths.", "Tunnelling isn't calculated again for the mean values without four-phonon scattering and with one isotope of each element, but is held at 0.44 W/(m K).", "By the fitted force constants, the lowest optical mode at Γ is 84 cm⁻¹, moving the atoms mostly perpendicular to c, with 90% of its kinetic energy on O (81% on O3); and the lowest mode of the waves that double the cell, at q = (1/2, 0, 1/2), is 99 cm⁻¹, with 80% of its kinetic energy on O (69% on O3 and 10% on O2) and 13% on P. A mode can be low because its atoms are heavy, so these shares needn't show which atom is held most loosely.", "A separate calculation of its harmonic spectrum, by frozen waves, found no imaginary mode at its own wavevectors."]}, "run_times": {"this_property": ["Drawing of randomly displaced supercells: 2 s on 4 vCPUs (AMD EPYC).", "r²SCAN single point, 120 runs: from 7 s (33 atoms, 6 k-points) to 21 s (55 atoms, 2×2×2 k-mesh) on 4 vCPUs (AMD EPYC), summing to 25 min.", "r²SCAN single point, 12 runs (55 atoms): from 4 s (9 k-points) to 9 s (12 k-points) on 16 vCPUs (AMD EPYC), summing to 88 s.", "r²SCAN DFPT permittivity and Born charges with their ground state (11 atoms, 100 k-points, further k-points of its own for the field's response): 10 s on 16 vCPUs (AMD EPYC).", "phono3py and FourPhonon, phonon Boltzmann transport with three-phonon scattering and randomly sampled four-phonon processes, after a fit of force constants to given forces (11 atoms, 1,029 three-phonon q-points): 4.9 min on 16 vCPUs (AMD EPYC).", "Together these used 3.4 vCPU-hours."]}}